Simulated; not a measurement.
{"formula": "TaCo3Ga2", "space_group": "P4/mmm", "property": "relaxed structure and formation energy", "method": {"name": "r²SCAN", "program": "dft", "known_error": "On magnetic metals in our tests, it missed measured formation enthalpies by 0.08 eV per atom and volumes by 2% on average. Its competing phases and elements may have used any of our builds. Put on one zero, their energies agreed within 0.13 meV per atom in nine of ten, but about one magnetic run in fifty ended in another state."}, "notes": ["A learned potential took the relaxation's first steps, and DFT finished it. No distortion of lower symmetry was looked for, except any that an order of spins or orbitals brings, so the crystal may be unstable against one.", "The values with spin–orbit coupling rest on a further run, with no atom moved and the spins started along c. All the others leave it out.", "The hull is built from a list of measured and predicted phases of these elements, in the same method. Most of those were relaxed by a learned potential and then loosely by DFT, which in a few left the potential's cell as it was.", "In our tests the cohesive energies of 22 transition metals missed by 0.4 eV per atom on average, and a compound carries its elements' errors in proportion.", "The states at the Fermi level are averaged over about 0.1 eV.", "A label such as Co1 counts that element's sites, in the structure's order.", "The formation energy is relative to bcc Ta, ferromagnetic fcc Co (lower in r²SCAN than its usual form) and α-Ga.", "r²SCAN puts the magnetic metals Cr, Fe and Co too low in energy beside many of their compounds, so one that has been made can seem unstable, most of all where that element is among its competing phases. In our tests, the formation energies of CoSb, Co₂P, Zr₂Co, HfCo₂, FeGe, FeSi and Cr₃Si lay about 0.1 to 0.2 eV per atom above measured ones, but those of Pt's alloys with Cr or Fe (CrPt₃, FePt, FePt₃ and Fe₃Pt) lay about as far below.", "r²SCAN can give a metal moments that are too large, or that the real one lacks, and can choose the wrong order."], "caution": "Some of these results are doubtful; see the notes after them.", "values": {"formation_energy_eV_per_atom": -0.201, "energy_above_hull_meV_per_atom": 108, "cohesive_energy_eV_per_atom": 4.84, "band_gap_eV": 0.0, "states_at_fermi_level_per_eV_per_atom": 0.48, "unenhanced_sommerfeld_coefficient_mJ_per_K2_per_mol_of_atoms": 1.12, "density_g_per_cm3": 10.86, "volume_Å3_per_atom": 12.67, "magnetic_order": "antiferromagnetic", "kind_of_order_is_decided_in_this_method": true, "net_moment_μB_per_formula_unit": 0.0, "formation_energy_with_spin_orbit_eV_per_atom": -0.203, "band_gap_with_spin_orbit_eV": 0.0, "states_at_fermi_level_with_spin_orbit_per_eV_per_atom": 0.48, "dimensions_of_bonding": 3, "is_polar": false, "nearest_neighbours_Å": {"Co–Ga": 2.5, "Ta–Co": 2.64}, "neighbours": {"Ta": "8 Co at 2.64 Å, 4 Ta at 2.90 Å and 2 Ga at 3.10 Å", "Co1": "8 Ga at 2.50 Å and 6 Co (2 at 2.87 and 4 at 2.90 Å)", "Co2": "4 Ga at 2.51 Å, 4 Ta at 2.64 Å and 5 Co (1 at 2.87 and 4 at 2.90 Å)", "Ga": "8 Co (4 at 2.50 and 4 at 2.51 Å), 5 Ga (1 at 2.86 and 4 at 2.90 Å) and 1 Ta at 3.10 Å"}, "lowest_mixture_of_other_formulas": [{"formula": "Co2TaGa", "space_group": "Fm-3m", "share_of_atoms": 0.667, "formation_energy_eV_per_atom": -0.37, "structure_is_from": "the Materials Project"}, {"formula": "CoGa", "space_group": "Pm-3m", "share_of_atoms": 0.333, "formation_energy_eV_per_atom": -0.189, "structure_is_from": "the Materials Project"}], "energy_above_that_mixture_meV_per_atom": 108}, "structure": {"cell": {"a": 2.897, "c": 9.063}, "sites": [["Ta", "1a", 0, 0, 0], ["Co", "1d", 0.5, 0.5, 0.5], ["Co", "2h", 0.5, 0.5, 0.1833], ["Ga", "2g", 0, 0, 0.3425]], "relaxed_in": "r²SCAN", "before_relaxation": {"source": "a calculated one from the Alexandria database", "space_group": "P4/mmm", "cell": {"a": 2.823, "c": 9.531}, "sites": [["Ta", "1a", 0, 0, 0], ["Co", "1d", 0.5, 0.5, 0.5], ["Co", "2h", 0.5, 0.5, 0.1885], ["Ga", "2g", 0, 0, 0.3423]]}}, "notes_on_the_results": {"notes": ["Another structure of this formula, one from Alexandria in space group P-3m1, lies 74 meV per atom below the crystal. That structure has a formation energy of −0.275 eV per atom and 12.5 Å³ per atom, and is listed with 6 atoms in its primitive cell. On its own mesh of k-points, that structure's gap is zero in r²SCAN.", "In its magnetic order, a distortion strains the crystal by up to 2.2%, which is averaged out in the structure that is given."]}, "run_times": {"relaxation_and_ground_state": ["The learned potential PET-OMat, first guess at the structure, which DFT may not use (6 atoms): 7 s on 4 vCPUs (Intel Xeon).", "r²SCAN single point, 3 runs (spin-polarised): from 82 s (12 atoms, 400 k-points, light settings) to 3.8 min (12 atoms, 294 k-points, light settings) on 4 vCPUs (Intel Xeon), summing to 8.2 min.", "r²SCAN relaxation (6 atoms, 484 k-points, spin-polarised, 7 steps): 36 s on 4 vCPUs (Intel Xeon).", "r²SCAN relaxation, 5 runs (spin-polarised): from 13 s (12 atoms, 243 k-points, 7 steps) to 48 s (12 atoms, 320 k-points, 9 steps) on 16 vCPUs, summing to 1.9 min.", "r²SCAN single point, 12 runs: from 10 s (6 atoms, 588 k-points, light settings) to 44 s (12 atoms, 400 k-points, spin-polarised, light settings) on 4 vCPUs (Intel Xeon), summing to 5.4 min.", "r²SCAN single point, 9 runs (12 atoms, spin-polarised): from 10 s (300 k-points, light settings) to 26 s (400 k-points, light settings) on 16 vCPUs, summing to 2.3 min.", "r²SCAN single point with band energies (12 atoms, 576 k-points, bands at 248 k-points, spin-polarised): 22 s on 16 vCPUs (AMD EPYC).", "r²SCAN single point with density of states (12 atoms, 150 k-points, 1,200-point k-mesh for the density of states, spin-polarised): 22 s on 16 vCPUs (Intel Xeon).", "r²SCAN+SOC single point with density of states (12 atoms, 150 k-points, 1,200-point k-mesh for the density of states): 43 s on 16 vCPUs (AMD EPYC).", "Together these used 2.5 vCPU-hours."]}}